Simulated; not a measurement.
{"formula": "HfV2Pd8", "space_group": "C2/m", "property": "magnetic ground state among collinear orders", "method": {"name": "r²SCAN", "program": "dft", "known_error": "On metals of V to Ni other than oxides and halides in our tests, it told rightly whether a magnet has a net moment or is an antiferromagnet in 82 of 96, made strong magnets' net moments 14% too large on average, and gave moments to 13 of 22 that have no magnetic order. Its competing phases and elements may have used any of our builds. Put on one zero, their energies agreed within 0.13 meV per atom in nine of ten, but about one magnetic run in fifty ended in another state."}, "notes": ["The moments are spins alone, and a site's is that within a sphere whose radius is about 0.4 of its atom's shortest bond.", "A label such as Pd3 counts that element's sites, in the structure's order.", "The values with spin–orbit coupling rest on a further run, with no atom moved and the spins started along c. All the others leave it out.", "Plain r²SCAN's moments in the antiferromagnetic metals that we tested were about right where the measured ones are large, but 1 to 2 μB too high where those are about 2 μB or less. Plain r²SCAN also gives moments, small or large, to many metals that have no magnetic order."], "caution": "Some of these results are doubtful; see the notes after them.", "structure": {"cell": {"a": 14.088, "b": 3.952, "c": 6.243, "beta": 106.51}, "sites": [["Hf", "2a", 0, 0, 0], ["V", "4i", 0.2753, 0, 0.3542], ["Pd", "4i", 0.0993, 0, 0.4587], ["Pd", "4i", 0.1825, 0, 0.918], ["Pd", "4i", 0.3582, 0, 0.8054], ["Pd", "4i", 0.4546, 0, 0.2725]], "relaxed_in": "r²SCAN", "starting_structure": "a calculated one from the Alexandria database"}, "values": {"magnetic_order": "antiferromagnetic", "kind_of_order_is_decided_in_this_method": true, "net_moment_μB_per_formula_unit": 0.0, "site_moments_μB": {"V": [1.82, -1.82], "Pd3": [0.03, -0.03]}, "with_spin_orbit": {"sizes_of_spin_moments_μB": {"V": 1.82}}, "without_it_on_the_same_k_points": {"sizes_of_spin_moments_μB": {"V": 1.82}}, "list_of_orders": [{"order": "the ground state's order (spins opposed in half of the V–V pairs at 2.90 Å, half at 4.72 Å, none at 6.06 Å and all at 6.24 Å)", "energy_meV_per_magnetic_atom": -25}, {"order": "spins opposed in half of the V–V pairs at 2.90 Å, half at 4.72 Å, all at 6.06 Å and all at 6.24 Å", "energy_meV_per_magnetic_atom": -22}, {"order": "spins opposed in half of the V–V pairs at 2.90 Å, half at 4.72 Å, all at 6.06 Å and none at 6.24 Å", "energy_meV_per_magnetic_atom": -18.2}, {"order": "spins opposed in half of the V–V pairs at 2.90 Å, half at 4.72 Å, none at 6.06 Å and none at 6.24 Å", "energy_meV_per_magnetic_atom": -17.5}, {"order": "parallel spins", "energy_meV_per_magnetic_atom": 0}, {"order": "spins opposed in all of the V–V pairs at 2.90 Å, all at 4.72 Å, all at 6.06 Å and none at 6.24 Å", "energy_meV_per_magnetic_atom": 12.6}]}, "ground_state": {"method": "r²SCAN", "program": "dft", "energy_above_hull_meV_per_atom": 59}, "notes_on_the_results": {"notes": ["By their coarse meshes of k-points, the list's energies can be several meV off.", "Spins are opposed in half of the V–V pairs at 2.91 Å and in all at 3.95 Å. The spins form alternating (1 1 −1) layers, 3.3 Å apart.", "This is the lowest state found from 13 collinear starts. The list's distances and energies, per V, are from rougher runs with fewer k-points, on the structure relaxed from parallel spins. With the two compared states relaxed and with the full k-points, this state lies 29 meV per V below parallel spins. The list leaves out further states, from −13.0 up.", "By our own fit to the orders' energies, the couplings compete. So a non-collinear order, which this search leaves out, may be lower."]}}